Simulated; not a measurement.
{"defect": "a vacancy of O", "place": "5.6 Å into the amorphous SiO₂ from interface 1, Si(001) under SiO₂", "stack": "SiO₂ on Si(001) (model 3)", "series": ["the O vacancy in a stack of SiO₂ on Si(001) (model 3), by its depth at interface 1, Si(001) under SiO₂"], "model": "The clean cell has 208 atoms and is 10.9 × 10.9 Å in the plane. It repeats 18 Å of Si and 12 Å of amorphous SiO₂, with no vacuum. In the plane the Si has r²SCAN's lattice constant (a = 5.444 Å). The film is one small, fully bonded network of about 2.2 g/cm³, which stands in for the glass. The channel's atoms with one, two and three bonds to O number 2, 5 and 2 at interface 1, and 2, 5 and 0 at interface 2. The cell is one of 48 networks that were annealed by switching bonds under a model of springs, with six H atoms on chosen sorts of site. The learned potential PET-MAD relaxed the lowest, and r²SCAN chose among eight for a low energy, a clean gap, a small field in the channel and a usual density. The cell was aged until 47 anneals and pushes with PET-MAD proposed nothing that r²SCAN put 0.01 eV lower. r²SCAN then relaxed its atoms and its period. A real interface has many local structures, and this is only one. The disorder of so small a cell leaves a built-in field of about 0.5 V/nm in the film, in HSE06, which shifts its levels with depth.", "method": "Plane-wave PAW DFT in our DFT code, with waves that fade out about a cutoff of 510 eV and end at 561, the one k-point (¼, ¼, ¼) and 0.01 eV of Gaussian smearing. The meta-GGA r²SCAN and the screened hybrid HSE06 each relaxed all the atoms, at a fixed lattice. The learned potential PET-MAD, which knows no charge, relaxed 48 starts near this site and proposed 12 forms. Rough neutral single points, and then the relaxed states' orbitals, suggested which charges could be stable with the Fermi level between about -1.6 and 2.7 eV on HSE06's scale below. No charge past ±4 was tried, nor past ±2 in a cell that differs from the clean one only by an O atom or an added H. r²SCAN relaxed the likeliest forms, and some that were built by rule, with the charge +2, +1 or 0. In each charge that it held, it also relaxed any new form among the lowest two that another learned potential found from those forms and 32 or more distortions. That search had two rounds, whose starts and forms are counted together, repeats included. The second had more and other distortions, and handed up to twice as many forms to r²SCAN. In the end, in the model of the images, one Gaussian and its dipole were replaced, unless that gave a lower energy, by three Gaussian charges of either sign, at the defect's centre and 4 Å above and below it, which add up to its own and are fitted to the far atoms' potential. The forms were then ranked again. HSE06 relaxed the lowest of them and further starts, with the charge +2, +1 or 0. Each charge's lowest state was then solved again, in every functional, with a free spin and a search for lower electronic states. A charge counts only if it stays at the defect. Its periodic images are removed by this study's own solution of Komsa and Pasquarello's model, with a Gaussian charge and a fitted dipole between layers of calculated permittivity, lined up at the far atoms. As a check, HSE06 relaxed each state again in a cell of twice the area, without that search. A layer's band edges are calculated apart, in the same functional on a k-mesh, and lined up by the potential at its inner atoms. They are the bulk material's, and lack a thin layer's confinement, though a monolayer's are those of the lone sheet. A crystal's have r²SCAN's shift from spin–orbit coupling, which nothing else has, and a glass's lie in the tails of its bands. No energy has vibrations or temperature.", "known_errors": "Against 10 measured levels of dangling bonds at Si and SiC under SiO₂, HSE06 was 0.58 eV off on average (28% of the gap). That failed our check, as it did no better between like cases than predicting no change. On Si its +1/0 levels were on average 0.31 eV too low (28%), and its 0/−1 levels 0.13 eV too high (12%). On SiC those of a C adatom over a second-layer C, which may not be the measured centre, were 2.01 eV too high (62%). Against 46 measured levels of main-group defects in bulk crystals, placed in the middle of such stacks' channels, HSE06 gave a value for 43, and was 0.13 eV off on average (7% of the gap). That missed our marks, but beat predicting no change between like cases. Against 24 measured levels of transition metals placed likewise, HSE06 was 0.18 eV off on average (13% of the gap). That passed our check. Against 9 measured levels in insulators, which are less surely assigned, HSE06 gave a value for 7, and was 0.54 eV off on average (8% of the insulator's calculated gap), mostly too low. That missed our marks, but beat predicting no change between like cases. Against 36 measured valence offsets at insulators, HSE06 was 0.73 eV off on average (36% of their size), mostly too low. That missed our marks, but beat predicting no change between like cases. HSE06's isotropic hyperfine couplings were a median of 22% from 9 measured ones. That missed our marks, but beat predicting no change between like cases. This stack's HSE06 barrier for holes from Si into amorphous SiO₂, as a mean over its interfaces, is 0.69 eV (15%) under the median of 4 laboratories' measurements. This stack's HSE06 barrier for electrons from the valence edge of Si into amorphous SiO₂, as a mean over its interfaces, is 0.55 eV (13%) under the median of 2 laboratories' measurements. A 4×4 k-mesh moved r²SCAN's formation energies of seven defects by up to 0.03 eV (about 1%) in a stack on Si that is 12 Å wide, and a Si vacancy's by 0.18 eV (about 5%) in one of 11 Å. The search for forms had one round unless the method says two, and it can miss a lower one, above all in a glass. After one round, a harder search put some charge over 0.1 eV lower in r²SCAN in 18 of 70 random defects, by 0.55 eV on average (19% of those formation energies) and up to 1.3. After two, a third round did so in 8 of 50 others, by 0.47 eV on average (23% of those formation energies) and up to 1.0. A state with fewer than two unpaired electrons had our DFT code's light search for lower electronic states, and its standard one lowered none of 180 such states. In 139 defects, VASP's r²SCAN levels on the same structures differed by 0.02 eV on average (0.8% of the first layer's HSE06 gap).", "notes": ["In HSE06 these atoms have left their sites in the clean stack, by up to 1.8 Å: in charge +2, Si118, Si137, O152 and O188; in charge +1, Si137. The energies and levels of such a charge include that rearrangement.", "A cell of twice the area moves HSE06's energy of charge +1 by -0.34 eV, so the values aren't converged to better than that.", "In HSE06's charge +2 the atoms that have moved or rebonded reach nearly or right across the cell, so that form may need its own periodic images. A cell of twice the area gave no check of it.", "The defect may have further levels in its own layer's wider gap, since a charge whose orbital lies in the bands of Si can't be kept on it here.", "At a level outside the gap of Si, one of the two charges would in time give its carrier to those bands. It stays at the defect here, since this thin cell's gap is wider or its own atoms hold it."], "conventions": "Edges, levels and orbitals count from each functional's own valence edge of Si, where that layer comes nearest to the defect. A formation energy has the Fermi level there, and exchanges atoms with O₂ molecules. Atoms keep their numbers in the clean stack. The near atoms' places count from the defect's centre, with z across the layers. Each is at its periodic image nearest that, so a bond may cross the cell's edge. An IAO charge is an atom's charge in our DFT code's intrinsic atomic orbitals. A distortion includes any shift of whole layers against each other, which so small a cell can exaggerate.", "the_site_in_the_clean_stack_in_HSE06": {"atoms": [{"atom": "O153", "bonds_angstrom": ["Si 1.618", "Si 1.621"], "bond_angles_degrees": [158.7], "iao_charge": -0.92}], "distances_between_its_neighbours_angstrom": [3.18]}, "band_edges_eV": {"HSE06": {"Si": {"valence": 0.0, "conduction": 1.13}, "amorphous SiO₂": {"valence": -3.77, "conduction": 3.7}}, "HISS": {"Si": {"valence": 0.0, "conduction": 1.41}, "amorphous SiO₂": {"valence": -4.27, "conduction": 4.27}}, "TASK": {"Si": {"valence": 0.0, "conduction": 1.0}, "amorphous SiO₂": {"valence": -3.57, "conduction": 4.92}}, "r²SCAN": {"Si": {"valence": 0.0, "conduction": 0.76}, "amorphous SiO₂": {"valence": -3.19, "conduction": 3.18}}, "G₀W₀ from HSE06, in the bulk crystal, on HSE06's scale, with no like correction to the defect's levels": {"known_error": "G₀W₀'s edges aren't shown to be better than the hybrids'. It has no vertex terms or vibrations, its gap of Si is 1.41 eV, or 26% over the 1.12 measured at room temperature, and a start from r²SCAN made seven crystals' gaps 6 to 15% narrower.", "Si": {"valence": -0.55, "conduction": 0.86}}}, "lowest held charges as the Fermi level rises through the gap of Si": {"HSE06": ["0"], "HISS": ["0"], "TASK": ["0"], "r²SCAN": ["0"]}, "charge_transition_levels": [{"charges": "+2/+1", "eV": {"HSE06": 0.71, "HISS": 0.88, "TASK": 0.64, "r²SCAN": 0.38}, "against Si": {"in the gap": ["HSE06", "HISS", "TASK", "r²SCAN"]}, "in_HSE06": {"both_charges_can_be_the_lowest": false, "mass_weighted_distortion_angstrom_root_u": 23.5, "note": "The two charges differ in their bonds, so the distortion and any relaxation energy include that rebonding, which may have a barrier.", "from the edges of Si, eV": {"over_valence": 0.71, "under_conduction": 0.41}, "from the edges of amorphous SiO₂, eV": {"over_valence": 4.49, "under_conduction": 2.99}}}, {"charges": "+2/0", "eV": {"HSE06": -0.51, "HISS": -0.24, "TASK": -1.06, "r²SCAN": -0.81}, "against Si": {"under the valence edge": ["HSE06", "HISS", "TASK", "r²SCAN"]}, "in_HSE06": {"both_charges_can_be_the_lowest": true, "mass_weighted_distortion_angstrom_root_u": 29.2, "note": "The two charges differ in their bonds, so the distortion and any relaxation energy include that rebonding, which may have a barrier.", "from the edges of Si, eV": {"over_valence": -0.51, "under_conduction": 1.64}, "from the edges of amorphous SiO₂, eV": {"over_valence": 3.26, "under_conduction": 4.21}}}, {"charges": "+1/0", "eV": {"HSE06": -1.73, "HISS": -1.35, "TASK": -2.76, "r²SCAN": -2.01}, "against Si": {"under the valence edge": ["HSE06", "HISS", "TASK", "r²SCAN"]}, "in_HSE06": {"both_charges_can_be_the_lowest": false, "mass_weighted_distortion_angstrom_root_u": 15.4, "note": "The two charges differ in their bonds, so the distortion and any relaxation energy include that rebonding, which may have a barrier.", "from the edges of Si, eV": {"over_valence": -1.73, "under_conduction": 2.86}, "from the edges of amorphous SiO₂, eV": {"over_valence": 2.04, "under_conduction": 5.43}, "eV in a cell of twice the area": -1.39}}], "U = E(q+1) + E(q−1) − 2E(q), in eV, by q": {"+1": {"HSE06": -2.45, "HISS": -2.23, "TASK": -3.4, "r²SCAN": -2.38}}, "charge_states": [{"charge": "+2", "formation_energy_eV": {"HSE06": 6.9, "HISS": 6.89, "r²SCAN": 7.62}, "in_HSE06": {"net_spin_moment_mu_B": 0, "atoms": [{"atom": "Si118", "bonds_angstrom": {"O176": 1.567, "O159": 1.592, "O194": 1.635, "O146": 1.822}, "bond_angles_degrees": [85.0, 112.3, 113.3, 113.9, 114.5, 114.9], "iao_charge": 1.86, "iao_charge_in_the_clean_stack": 1.86}, {"atom": "Si137", "bonds_angstrom": {"O152": 1.602, "O198": 1.607, "O193": 1.623, "O201": 1.643}, "bond_angles_degrees": [101.3, 106.8, 107.3, 108.5, 115.3, 117.8], "iao_charge": 1.85, "iao_charge_in_the_clean_stack": 1.85}, {"atom": "Si125", "bonds_angstrom": {"O191": 1.591, "O201": 1.618, "H109": 1.714, "Si103": 2.437}, "bond_angles_degrees": [96.7, 106.1, 106.6, 109.4, 110.2, 124.4], "iao_charge": 1.29, "iao_charge_in_the_clean_stack": 1.49}, {"atom": "O152", "bonds_angstrom": {"Si137": 1.602, "Si123": 1.605}, "bond_angles_degrees": [145.8], "iao_charge": -0.94, "iao_charge_in_the_clean_stack": -0.92}], "distances_across_the_defect_angstrom": {"Si118–Si137": 6.16}, "new_bonds_angstrom": {"H109–Si125": 1.71, "Si118–O146": 1.82, "Si137–O152": 1.6}, "broken_bonds_angstrom": {"Si125–O152": 3.27}, "largest_move_of_a_host_atom_angstrom": {"within 5 Å": 1.78, "beyond": 1.74}, "included_correction_for_periodic_images_eV": 0.67, "near_atoms_angstrom": {"O194": [0.92, -1.18, 2.36], "O193": [-0.59, -2.78, -0.9], "Si118": [1.75, 0.19, 2.69], "O198": [-2.11, -1.1, -2.22], "Si137": [-0.89, -2.14, -2.36], "O176": [2.86, 0.55, 1.64], "O143": [-1.7, 1.59, 2.46], "O206": [-2.47, 1.5, -1.8], "O201": [0.33, -1.35, -3.12], "O179": [1.53, 2.48, -1.9], "O159": [0.85, 1.43, 3.1], "Si140": [-0.41, 2.48, 2.88], "O180": [-2.22, -2.95, 1.21], "Si117": [-3.06, 0.17, -2.52], "Si132": [-1.43, -3.8, 0.08], "Si121": [4.12, 1.04, 0.72], "Si116": [1.21, -2.02, 3.73], "Si125": [0.71, -1.01, -4.65], "O146": [2.41, -0.75, 4.11], "O152": [-1.16, -3.36, -3.37], "O191": [2.11, -0.26, -4.61], "H109": [1.28, -2.47, -5.34], "Si103": [-0.79, 0.1, -6.23], "Si123": [-2.22, -4.09, -4.32]}}, "higher_forms_without_the_electronic_search": {"r²SCAN": [{"eV_higher": 0.79, "net_spin_moment_mu_B": 0, "new_bonds_angstrom": {"Si118–O146": 1.82, "Si137–O188": 1.85}}]}}, {"charge": "+1", "formation_energy_eV": {"HSE06": 7.62, "HISS": 7.77, "r²SCAN": 7.99}, "in_HSE06": {"net_spin_moment_mu_B": 1, "atoms": [{"atom": "Si118", "bonds_angstrom": {"O176": 1.611, "O194": 1.632, "O159": 1.64}, "bond_angles_degrees": [108.0, 109.2, 112.8], "iao_charge": 1.4, "iao_charge_in_the_clean_stack": 1.86}, {"atom": "Si137", "bonds_angstrom": {"O201": 1.591, "O198": 1.593, "O193": 1.595, "O188": 1.854}, "bond_angles_degrees": [98.5, 104.4, 107.4, 114.5, 116.1, 116.3], "iao_charge": 1.83, "iao_charge_in_the_clean_stack": 1.85}], "distances_across_the_defect_angstrom": {"Si118–Si137": 4.8}, "new_bonds_angstrom": {"Si137–O188": 1.85}, "largest_move_of_a_host_atom_angstrom": {"within 5 Å": 1.49, "beyond": 0.55}, "hirshfeld_spins": {"Si118": 0.69}, "hyperfine_couplings_MHz": [{"atom": "Si118", "isotope": "Si-29", "isotropic": -1127.7, "principal_values": [-1241.5, -1071.1, -1070.6]}, {"atom": "O194", "isotope": "O-17", "isotropic": -101.6, "principal_values": [-118.1, -93.9, -92.8]}, {"atom": "O176", "isotope": "O-17", "isotropic": -97.2, "principal_values": [-112.7, -90.1, -88.9]}, {"atom": "O159", "isotope": "O-17", "isotropic": -49.6, "principal_values": [-78.0, -36.0, -34.9]}], "localised_orbitals": [{"eV": -1.36, "spin": "up", "filling": 1.0, "share_on_the_near_atoms": 0.95, "largest_shares": {"Si118": 0.63, "O159": 0.11}}, {"eV": 2.01, "spin": "down", "filling": 0.0, "share_on_the_near_atoms": 0.85, "largest_shares": {"Si118": 0.52, "O159": 0.08}}], "included_correction_for_periodic_images_eV": 0.11, "near_atoms_angstrom": {"Si118": [0.91, 0.33, 1.57], "O176": [2.3, 0.77, 0.89], "O193": [-0.8, -2.5, -0.72], "O194": [1.11, -1.13, 2.28], "O159": [0.47, 1.5, 2.63], "Si137": [-1.26, -1.86, -2.11], "O198": [-2.36, -0.72, -1.99], "O201": [-0.11, -1.2, -2.99], "O179": [1.72, 2.69, -1.66], "O143": [-2.1, 1.81, 2.43], "Si140": [-0.71, 2.61, 2.72], "Si132": [-1.5, -3.57, 0.31], "O180": [-2.42, -2.75, 1.33], "O206": [-2.68, 2.08, -1.96], "Si121": [3.85, 1.05, 0.61], "Si117": [-3.23, 0.6, -2.46], "Si116": [1.3, -1.79, 3.75], "O188": [-1.79, -3.41, -2.97]}}, "change of HSE06's formation energy in a cell of twice the area, eV": -0.34}, {"charge": "0", "formation_energy_eV": {"HSE06": 5.88, "HISS": 6.41, "r²SCAN": 5.99}, "in_HSE06": {"net_spin_moment_mu_B": 0, "atoms": [{"atom": "Si118", "bonds_angstrom": {"O176": 1.613, "O194": 1.646, "O159": 1.652, "Si137": 2.53}, "bond_angles_degrees": [105.8, 106.2, 107.1, 107.7, 107.7, 121.6], "iao_charge": 1.4, "iao_charge_in_the_clean_stack": 1.86}, {"atom": "Si137", "bonds_angstrom": {"O198": 1.631, "O193": 1.637, "O201": 1.648, "Si118": 2.53}, "bond_angles_degrees": [101.7, 102.1, 109.6, 109.7, 112.6, 121.0], "iao_charge": 1.4, "iao_charge_in_the_clean_stack": 1.85}], "distances_across_the_defect_angstrom": {"Si118–Si137": 2.53}, "new_bonds_angstrom": {"Si118–Si137": 2.53}, "largest_move_of_a_host_atom_angstrom": {"within 5 Å": 0.42, "beyond": 0.41}, "localised_orbitals": [{"eV": -3.12, "spin": "both", "filling": 1.0, "share_on_the_near_atoms": 0.41, "largest_shares": {"Si118": 0.11, "Si137": 0.1, "O193": 0.05, "O176": 0.03}}], "included_correction_for_periodic_images_eV": 0.0, "near_atoms_angstrom": {"Si118": [0.7, 0.12, 1.07], "Si137": [-0.54, -0.75, -0.95], "O176": [2.14, 0.64, 0.57], "O198": [-2.02, -0.07, -1.12], "O159": [0.09, 1.33, 2.01], "O193": [-0.7, -2.34, -0.59], "O201": [0.08, -0.59, -2.47], "O194": [0.96, -1.18, 2.05], "Si140": [-0.89, 2.55, 2.48], "O179": [1.65, 2.81, -1.76], "Si117": [-3.01, 0.78, -2.08], "Si132": [-1.5, -3.45, 0.3], "O180": [-2.41, -2.63, 1.36], "O143": [-2.37, 1.88, 2.39], "Si121": [3.7, 1.05, 0.55], "O206": [-2.73, 2.34, -1.75], "Si116": [1.22, -1.76, 3.54]}}, "change of HSE06's formation energy in a cell of twice the area, eV": 0.0, "higher_forms_without_the_electronic_search": {"r²SCAN": [{"eV_higher": 3.08, "net_spin_moment_mu_B": 0, "new_bonds_angstrom": {"Si137–O188": 1.93}}]}}], "to_add_to_HSE06's_formation_energies_eV": {"with O from amorphous SiO₂ that is in equilibrium with the element Si": -4.29}, "agreement_of_the_functionals": {"formation_energies_of_one_sign": "3 of 3"}, "run_times": ["r²SCAN relaxation in our DFT code, 13 runs (207 to 208 atoms): 37 to 231 s each on 16 vCPUs (AMD EPYC, Intel Xeon).", "search of the defect's forms with the learned potential PET-MAD, 2 runs (207 atoms): 177 to 352 s each on 16 vCPUs (AMD EPYC).", "r²SCAN single point with a search for lower states in our DFT code, 4 runs (207 to 208 atoms): 62 to 118 s each on 16 vCPUs (AMD EPYC).", "r²SCAN rough single points on the proposed forms in our DFT code, 2 runs (207 atoms): 26 to 39 s each on 16 vCPUs (AMD EPYC).", "relaxations with a learned potential, and not DFT, 6 runs (207 atoms): 4 to 10 s each on one shared H100.", "r²SCAN single point with a search for lower states in our DFT code (207 atoms): 10 s on one H100.", "HSE06 relaxation in our DFT code, 4 runs (207 to 416 atoms): 15 to 32 s each on one H200.", "HSE06 single point with a search for lower states in our DFT code, 2 runs (207 to 208 atoms): 27 to 31 s each on one H200.", "HSE06 relaxation in our DFT code, 2 runs (207 to 415 atoms): 15 to 53 s each on one H100.", "HSE06 single point with a search for lower states in our DFT code, 2 runs (207 atoms): 27 to 37 s each on one H100.", "HISS single point with a search for lower states in our DFT code (207 atoms): 43 s on one H100.", "HISS single point with a search for lower states in our DFT code, 3 runs (207 to 208 atoms): 49 to 53 s each on one H200.", "TASK single point with a search for lower states in our DFT code (207 atoms): 10 s on one H100.", "TASK single point with a search for lower states in our DFT code, 3 runs (207 to 208 atoms): 72 to 164 s each on 16 vCPUs (AMD EPYC).", "r²SCAN relaxation in our DFT code (208 atoms): 13 s on one H100.", "HSE06 relaxation in our DFT code, 2 runs (415 atoms): 581 to 1,062 s each on 32 vCPUs (AMD EPYC)."]}